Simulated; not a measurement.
{"property": "adsorption energy", "adsorbate": "HNEtMe", "adsorbate_name": "ethylmethylamine", "adsorbate_formula": "C3H9N", "surface": "bare α-Al₂O₃(0001)", "series": ["Adsorption of the secondary amines on bare α-Al₂O₃(0001), changing the alkyl groups", "Adsorption of HNEtMe on bare oxides, changing the oxide", "Adsorption of HNEtMe on α-Al₂O₃(0001), changing how the surface is ended"], "definition": "The energy of the slab with one adsorbate, less those of the relaxed clean slab and the free adsorbate, so that a negative one means binding. It has no zero-point, thermal or spin–orbit term.", "method": "Plane-wave PAW DFT, with a dipole correction and Gaussian smearing of 0.01 eV, extrapolated to none. r²SCAN+rVV10 relaxed the slabs at a cutoff of 570 eV with the Γ point. rev-vdW-DF2, RPBE-D3, HSE06-D3 and ωB97M-V are self-consistent single points on those structures, at 510 eV (570 for ωB97M-V). D3 is the dftd3 library's, with zero damping for RPBE and Becke–Johnson damping for HSE06. The free adsorbate is in a box, at Γ, relaxed from a conformer that the learned potential OrbMol chose. The DFT code's cutoffs are the middle of a smooth edge, and its single points have its search for lower electronic states. The slab's runs have no spin, and that with the adsorbate was tested for a magnetic state.", "slab": "The slab was cut from the bulk crystal, with 4 Al–O₃–Al layers, of which the lowest is held. Its back is bare and relaxed. Its cell has 56 Al and 84 O, and one adsorbate on one side, which is 0.73 per nm².", "search": "The learned potential PET-MAD with D3 and another learned potential proposed poses from 240 starts and 48 further moves. DFT took a few steps in 10 trials, and went on to relax 3. The search was for the whole molecule, and didn't look for its reactions, whose products may lie much lower. Starts were put in contact, so a barrier may lie between the gas and a structure here.", "known_errors": "Against 25 measured energies of small molecules on bare MgO, TiO₂ and ZnO, r²SCAN+rVV10 passed our check. It missed them by 0.12 eV on average (20% of their mean), always binding too strongly, and changes between like cases by 0.08 eV (23%). The other methods' errors in the energies were 9% in rev-vdW-DF2, 17% in RPBE-D3, 24% in HSE06-D3 and 19% in ωB97M-V. In 76 adsorptions of molecules on silicon and, less often, its oxide and nitride, mostly weak ones, the mean differences from our values corrected to CCSD(T) were 8% (0.05 eV) for r²SCAN+rVV10, 10% for rev-vdW-DF2, 12% for ωB97M-V, 15% for RPBE-D3 and 17% for HSE06-D3. In 70 random cases, two searches that were at least as thorough as this one differed by over 0.05 eV in five (by up to 1.2 eV, or about 50%), and in a sixth only one of them found a minimum with the molecule whole. So a lower structure is missed in a few per cent or more. In 25 cases, 1.3 to 2 times the area moved the energy by 0.02 eV on average (1%), and 0.19 at most. In 27 cases on nine crystalline faces, a slab half as thick again moved it by 0.01 eV on average (1%) and 0.08 at most, but on rutile TiO₂(110) the thickness moved it by up to 0.3 eV (12%).", "adsorption_energy_eV": {"r²SCAN+rVV10": -2.27, "rev-vdW-DF2": -2.08, "RPBE-D3": -2.09, "HSE06-D3": -2.35, "ωB97M-V": -2.29}, "agreement": "The 5 functionals agree on the sign. They span 0.27 eV, or 12% of r²SCAN+rVV10's value.", "log10_of_the_desorption_rate_per_s": {"about": "Only an estimate, which takes the binding energy for the barrier. Its prefactor of 1e16 per second is assumed, and could be off by two or three powers of ten. Each 0.1 eV of error in the energy is about another, and r²SCAN+rVV10 mostly binds too strongly, so the true rate is probably higher, and may lie outside the range. A reaction may come first.", "150 °C": {"r²SCAN+rVV10": -11, "range_over_the_functionals": [-12, -9]}, "300 °C": {"r²SCAN+rVV10": -4, "range_over_the_functionals": [-5, -2]}}, "in_r²SCAN+rVV10": {"geometry": {"about": "A bond here is a distance within 0.4 Å of the sum of two covalent radii, or 0.3 Å with H.", "binding": "Its N is bonded to 1 Al of the surface.", "bonds_to_the_surface": {"adsorbate N (which had bonds to 2 C and 1 H) to surface Al (which had bonds to 3 O)": {"ang": [1.97], "bond_index_ICOBI": [0.43]}}, "height_of_its_lowest_N_over_the_outermost_Al_and_O_ang": 2.41, "its_most_changed_bonds_free_and_adsorbed_ang": {"C–N": [[1.455, 1.493], [1.452, 1.484]], "C–H": [[1.103, 1.089], [1.106, 1.093], [1.09, 1.094], [1.093, 1.089]]}, "angles_free_and_adsorbed_deg": {"at its bonded N": [[108.9, 109.5, 112.6], [108.0, 108.3, 111.2]]}, "largest_move_in_the_slab_but_for_H_ang": {"Al": 0.33}, "shortest_distance_to_its_periodic_images_ang": 7.35}, "parts_of_the_energy_eV": {"straining_the_slab": 0.36, "straining_the_adsorbate": 0.07, "joining_the_two_in_those_shapes": -2.7}, "rVV10's_term_within_the_whole_eV": -0.33, "bader_charges_e": {"net_on_the_adsorbate's_atoms": 0.02, "at_its_closest_bonds_before_and_after": {"adsorbate N (which had bonds to 2 C and 1 H)": [-1.03, -1.21], "surface Al (which had bonds to 3 O)": [2.55, 2.57]}}, "dipole_of_the_free_adsorbate_debye": 0.9, "shift_of_the_vacuum_level_on_adsorption_eV": -0.7, "other_relaxed_structures": [{"binding": "Its N is bonded to 1 Al of the surface.", "closest_bonds": ["adsorbate N (which had bonds to 2 C and 1 H) to surface Al (which had bonds to 3 O), 1.97 Å"], "energy_from_the_same_zero_eV": -2.23}], "structure": {"about": "In Å, from the slab's nearest atom, with z along the outward normal.", "cell_ang": [[12.576, 0.0, 0.0], [-6.288, 10.891, 0.0], [0.0, 0.0, 28.0]], "adsorbate": ["C 1.50 -1.81 2.56", "C 0.06 -1.35 2.58", "N -0.10 0.01 1.97", "C -1.39 0.62 2.36", "H 1.58 -2.78 3.04", "H 2.14 -1.12 3.12", "H 1.87 -1.90 1.54", "H -0.58 -2.03 2.00", "H -0.33 -1.31 3.60", "H 0.65 0.60 2.32", "H -1.48 0.68 3.44", "H -1.47 1.61 1.91", "H -2.20 0.01 1.95"], "nearest_atoms_of_the_slab": ["Al 0.00 0.00 0.00", "O 1.54 -0.58 -0.50", "O 3.18 -2.62 -0.47", "O 0.62 -3.00 -0.46", "O -0.27 1.63 -0.49", "O -2.92 0.97 -0.46", "O -1.28 -1.04 -0.49", "Al 1.78 -2.05 -1.62", "O -2.19 3.58 -0.47", "Al 4.49 -1.55 -0.39", "O -3.87 -1.45 -0.46", "Al -1.78 2.06 -1.34", "O -2.01 -3.69 -0.47", "Al -0.89 -2.56 -1.34", "Al 0.89 -4.67 -0.40", "O 2.29 2.04 -0.45", "Al -2.67 -0.51 -1.61", "Al -4.50 1.56 -0.41", "O 4.20 0.11 -0.47", "Al 2.67 0.52 -1.34", "Al -0.90 4.67 -0.39"]}}, "orbital_levels_from_the_vacuum_eV": {"about": "A thin slab's edges differ from a thick crystal's, and may be those of either face. An empty level within 1.2 eV of the vacuum is left out.", "r²SCAN+rVV10": {"clean_slab_over_the_whole_zone": {"highest_filled": -6.63, "lowest_empty": -1.29}, "free_adsorbate": {"highest_filled": -5.27}, "with_the_adsorbate_on_the_mesh": {"highest_filled": -5.88, "shares_of_those_on_the_adsorbate": [0.01]}}, "HSE06": {"clean_slab_over_the_whole_zone": {"highest_filled": -7.37}, "free_adsorbate": {"highest_filled": -6.05}, "with_the_adsorbate_on_the_mesh": {"highest_filled": -6.63, "shares_of_those_on_the_adsorbate": [0.0]}}}, "runs_below": "They are those on the slab with its adsorbate, and any that ran out of memory. The references' had like inputs, and are left out with their warnings. The first steps were stopped after six on purpose, which the DFT code can call a failure.", "run_times": ["relaxations with a learned potential, and not DFT (153 atoms): 38 s on one shared H100.", "search for poses with the learned potential PET-MAD-S 1.6.0 and D3 (153 atoms): 1,238 s on 16 vCPUs (Intel Xeon).", "r²SCAN+rVV10 first steps from several poses in the DFT code, 3 runs (153 atoms): 157 to 328 s each on 8 vCPUs (AMD EPYC).", "r²SCAN+rVV10 relaxation, 2 runs (153 atoms): 93 to 206 s each on 8 vCPUs (AMD EPYC).", "r²SCAN+rVV10 single point, 2 runs (153 atoms): 107 to 285 s each on 8 vCPUs (AMD EPYC, Intel Xeon).", "rev-vdW-DF2 and RPBE single points (153 atoms): 56 s on 8 vCPUs (AMD EPYC).", "HSE06 single point (153 atoms): 15 s on one H200.", "ωB97M-V single point (153 atoms): 23 s on one H200."]}